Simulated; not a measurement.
{"formula": "Hf3Mn2Fe", "space_group": "P4/mmm", "property": "magnetocrystalline anisotropy and orbital moments", "method": {"name": "r²SCAN with spin–orbit coupling, in the projected form, by second variation, summed by tetrahedra", "program": "dft", "known_error": "On 20 ferromagnetic metals in our tests, given their measured structures and orders, it had the measured easy direction for 16 and the anisotropy constant within a factor of two for 10, but another order can reverse its sign. r²SCAN has no unique form for spins that can tilt. On 60 random magnets with small cells, in the DFT code but with smearing, older PAW data and coarser k-meshes, the spin–orbit part in its multicollinear form, which we trust less, differed from the projected form's by a median of 21%, and had the other sign for 6. In the projected form, second variation came within 10% of self-consistent runs for 56 of the 58 of those that had both."}, "notes": ["With so heavy an element, second variation can be a third off a self-consistent result.", "The anisotropy is for 0 K, and includes the dipolar energy. We haven't tested the orbital moments against measurements.", "An element's sites are numbered as they come in the structure.", "The remaining notes are on the crystal's structure and ground state.", "r²SCAN puts the magnetic metals Cr, Fe and Co too low in energy beside many of their compounds, so one that has been made can seem unstable, most of all where that element is among its competing phases.", "r²SCAN can give a metal moments that are too large, or that the real one lacks, and can choose the wrong order."], "caution": "The crystal's structure or ground state is in some doubt; see the notes after the results.", "structure": {"cell": {"a": 3.183, "c": 9.841}, "sites": [["Hf", "1a", 0, 0, 0], ["Hf", "2g", 0, 0, 0.3441], ["Mn", "2h", 0.5, 0.5, 0.1716], ["Fe", "1d", 0.5, 0.5, 0.5]], "relaxed_in": "r²SCAN", "starting_structure": "a guess, made by putting other elements into a known structure and scaling its cell"}, "values": {"anisotropy_constant_MJ_per_m3": 5.2, "anisotropy_energy_meV_per_magnetic_atom": 1.1, "easy_axis": "c", "direction_is_clear_of_the_k_point_error": true, "orbital_moments_μB": {"spins along c": {"Hf2": -0.014, "Mn": -0.038, "Fe": 0.015}, "spins along a": {"Hf2": -0.019, "Mn": -0.034, "Fe": 0.004}}}, "ground_state": {"method": "r²SCAN", "program": "dft", "energy_above_hull_meV_per_atom": 113, "magnetic_order": "antiferromagnetic", "kind_of_order_is_decided_in_this_method": false}, "notes_on_the_results": {"notes": ["In the calculated order, spins are parallel out to 3.18 Å, and opposed in all of the Fe–Mn pairs at 3.23 Å and in all of the Mn–Mn pairs at 3.38 Å. The real crystal's pattern can be another.", "Spin–orbit coupling is added to the collinear state by second variation. In r²SCAN the spin moments within atomic spheres are Hf2 ±0.09, Mn ±2.97, Fe ±1.30 μB. The magnetic atoms are taken to be those of Mn and Fe.", "The easy axis is c. Spins at right angles to it, along a, cost 1.08 meV per magnetic atom more, so K = 5.20 MJ/m³, to within about 0.14 from the k-points and how they are summed.", "In meV per magnetic atom, the energy along a less that along c is made of +1.08 from spin–orbit coupling in second variation with smearing, +0.06 from removing the smearing and −0.06 from the dipolar fields between the atoms (without a sample's shape). Half the change in each element's spin–orbit energy is Hf +0.95, Mn −0.04, Fe +0.03. That splits what two elements cause together equally between them, and would add up to the first part if second order were exact.", "Orbital moments are means over a site's atoms, projected on orthogonalised (Löwdin) atomic orbitals, in second variation, and positive where parallel to the atom's spin.", "The dipolar part is summed over the spin density of the run without spin–orbit coupling. It leaves out each atom's field on itself, taking an atom to be all the points that lie nearest to it.", "In its projected form, r²SCAN sees the spin density only along the direction that is being tested, so a tilt of the spins away from that direction has no exchange field.", "The finest k-mesh has 1,568 points. The directions' energies are summed on it by tetrahedra, which have no smearing but converge more slowly with the k-mesh. The density, the spin and orbital moments and the elements' shares have a Gaussian smearing of 0.1 eV. The PAW data and the cutoff, of 561 eV, are the defaults of the DFT code.", "The remaining notes are on the crystal's structure and ground state.", "The magnetic order is undecided, since the lowest states are too close to rank with confidence.", "Against the structure on which the magnetic orders were first compared, the lowest one's relaxation strains the crystal by up to 3.6% and shifts atoms by up to 0.07 Å."]}, "run_times": {"this_property": ["r²SCAN single point (12 atoms, 196 k-points, spin-polarised): 33 s on 8 vCPUs (Intel Xeon).", "NumPy and SciPy, dipolar sum over the spin density: 6 s on 8 vCPUs (Intel Xeon).", "r²SCAN single point with force-theorem magnetic anisotropy, continued from the converged state, 2 runs (12 atoms, 196 k-points, spin-polarised): 93 s and 4.8 min (1,568-point k-mesh for the non-self-consistent bands) on 8 vCPUs (Intel Xeon).", "Together these used 56 vCPU-minutes."]}}